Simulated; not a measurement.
{"fragment": "Co(CO)2", "formula": "CoC2O2", "covered_by": "Al(CH3)*, 6 in the cell, or 6.6 a nm²", "face": "CoAl(110)", "about": "Part of a network of reactions for the thermal atomic layer deposition of CoAl on itself. The slab was cut from the crystal at rev-vdW-DF2's lattice (a = 2.839 Å), and is 6.2 Å thick, with its lowest 50% of atoms held and Al and Co outermost. It's the face that NiAl and RhAl have lowest in rev-vdW-DF2, and its surface energy is 5% above that of CoAl's own lowest, (210), at the middle of the film's range of chemical potentials. In rev-vdW-DF2's tests of this slab with Cl, CO and an adatom, a finer k-mesh than the energies' moved an energy of adsorption by up to 0.02 eV (0.8%), a wider cell (where the site was the same) by 0.006 eV (0.3%), and more held layers by 0.04 eV (1.9%), where the percentages are of those energies' mean size. The clean slab has no moment in rev-vdW-DF2, but r²SCAN+rVV10 has a magnetic state that is 41 meV an atom lower, which isn't used.", "method": "Plane-wave PAW DFT in our DFT code. rev-vdW-DF2 made the structures and vibrations, from starts that learned potentials proposed, and r²SCAN+rVV10, optB88-vdW and RPBE are single points on those structures. optB88-vdW is close kin to rev-vdW-DF2, so their agreement shows little. RPBE has no dispersion, so it binds large fragments too weakly, to the slab and to each other. A star marks what is adsorbed. Energies are electronic, with no zero-point energy unless they say so. PET-MAD ran with D3 dispersion. The slab is Al32Co32, with its lowest 32 atoms held, in a cell of 0.91 nm² by 25 Å, with a dipole correction. Its k-mesh is 2×2 shifted for structures and 3×3 shifted for energies, which are extrapolated from a Gaussian smearing of 0.2 eV. Each energy had a search for lower electronic states. rev-vdW-DF2's also tested for a magnet, and the other methods have spin only where it found one. In a bond or a structure the slab's atoms are marked (s) and the layer's (l), and z is from the slab's highest atom under the layer alone. Atoms count as bonded within 1.22 times the sum of their covalent radii plus 0.1 Å, and hollows of different stacking aren't told apart. Wavenumbers are with the slab held still, so by the reduced mass the stretch of a bond to one of its atoms is too low, by up to about half where that atom is much the lighter. The layer is held still too, so the stretch of a heavy atom's bond to one of its light atoms can be several times too low. The layer's copies are spectators, and whatever the equation names is added to them. Every structure has that same count, which stay whole on the slab but are arranged anew, and its energy is taken against the layer alone, as its own search arranged it, which needn't be the lowest way. What is added can squeeze the spectators into the rest of a small cell, which can cost more than on a wide face at this coverage. Only a metal atom that is added, bare or in a complex, may bond to spectators, and not if one of its ligands is their like. Any other bond to one counts as another species, and so as another step. Whether such a layer would form, or last at a process's temperature, isn't tested here.", "the_layer_alone_in_rev-vdW-DF2": {"copies_by_their_bonds": {"Al to 2 Al and 2 Co": 6}, "contacts_of_bonding_length_between_copies": {"Al–Al": 4}}, "known_errors": ["Against 9 binding energies of H, O and small molecules on Ru, Rh and Ir, derived from measurements, the mean absolute error was 0.33 eV (29% of the mean size) in rev-vdW-DF2, 0.49 (43%) in r²SCAN+rVV10, 0.33 (29%) in optB88-vdW and 0.29 (25%) in RPBE. In rev-vdW-DF2, all of them were too strong. RPBE's error is mostly that of NH₃ and two alkanes, which it binds too weakly or not at all. In rev-vdW-DF2, 7 differences between them of over 0.2 eV (0.61 on average) were 25% off, and 100% had the right sign. So rev-vdW-DF2 missed our pass mark (0.2 eV and 25%, with differences under 50% off and 85% right in sign). Trends between faces are barely tested. No measured case had a halogen, a precursor or a large ligand, or was on Mo or a compound.", "In all 26 whole reactions that were checked against tabulated enthalpies (of metal halides, carbonyls and RuO₄), all four methods put the way from the gaseous precursor to the film too far uphill, by a mean 1.6 to 1.9 eV a molecule (47% to 57% of the mean size). Their spread doesn't show this error, and how it's shared among the steps is unknown.", "That check is of clean faces. Among spectators only two values were checked, water's binding among O on Ru and CO's barrier to burning among O on Rh (with 0.44 of a layer, against the measured 0.5), and the mean absolute error was 0.18 eV (20% of the mean size) in rev-vdW-DF2, 0.33 (37%) in r²SCAN+rVV10, 0.18 (21%) in optB88-vdW and 0.27 (30%) in RPBE. These are too few for a pass.", "A lower arrangement may exist. A fragment that is no step's reactant has seldom had such a start.", "Of 161 random states and tops on covered faces, a search twice as long from another seed found one lower by over 0.1 eV for 29 (18%), by 1.12 eV at most, and only a higher one for 25. It found one for 1 of the 2 that had none.", "In 14 random cases with no spin in the narrower cells, VASP's r²SCAN+rVV10 gave the saddles' heights over their two ends within 0.008 eV of this program's on average (1.0% of their mean size), and 0.04 eV at worst."], "search": "The learned potential PET-MAD relaxed 72 starts, and then 32 changes to the lowest. One more had DFT's state on the clean face, held while the spectators settled. Some were set aside, as it bonded to a spectator (39 starts). Another learned potential relaxed the lowest again. DFT relaxed 5 of the proposed structures.", "reaction": "Co(solid) + 2 CH4(g) + 2 H2O(g) → Co(CO)2* + 6 H2(g)", "its_energy_eV": {"covered": {"rev-vdW-DF2": 2.53, "r²SCAN+rVV10": 3.03, "optB88-vdW": 2.37, "RPBE": 3.99, "range": "1.62 eV, 54% of their mean size (0.66 eV without RPBE)", "signs": "agree"}, "clean": {"rev-vdW-DF2": 2.25, "optB88-vdW": 2.16, "RPBE": 3.02}}, "rise_from_the_clean_face_eV": {"rev-vdW-DF2": 0.28, "optB88-vdW": 0.22, "RPBE": 0.97, "range": "0.75 eV, 153% of their mean size (0.06 eV without RPBE)", "signs": "agree"}, "in_rev-vdW-DF2": {"bonded": "Co to 2 Al and 1 Co; C to 1 Co; Co to a spectator's Al (×2)", "bonded_on_the_clean_face": "Co to 2 Al and 2 Co; C to 1 Co; C to 2 Al and 2 Co", "bonds_to_the_slab_Å": {"Co1–Al(s)": [2.33, 2.47], "Co1–Co(s)": [2.45], "C4–Co(s)": [1.84]}, "own_bonds_Å": {"Co1–C2": 1.73, "C2–O3": 1.17, "Co1–C4": 1.92, "C4–O5": 1.2}, "bader_charge_e": -1.67, "bader_charges_e": {"Co1": -0.81, "C2": 0.79, "O3": -1.12, "C4": 0.64, "O5": -1.16}, "work_function_eV": {"the_layer_alone": 4.23, "with_it": 4.78}, "wavenumbers_cm-1": "78 105 120 140 167 210 249 409 415 421 444 527 567 1685 1935", "to_the_nearest_spectators_Å": ["Co1–Al(l) 2.50", "Co1–Al(l) 2.53", "O5–H(l) 2.36"], "structure_Å": "Co1 0.00 0.00 1.70; C2 0.22 0.37 3.38; O3 0.48 0.55 4.50; C4 1.25 -1.45 1.77; O5 1.62 -2.20 2.64; Al(s) 0.62 1.28 -0.15; Al(s) -1.14 -1.22 -0.12; Co(s) 1.29 -1.14 -0.04; Al(l) -2.48 -0.15 1.96; Al(l) -1.05 2.30 1.89; H(l) 3.61 -2.53 3.85"}, "notes": ["The solid metal has r²SCAN+rVV10's own change with spin, which is larger than rev-vdW-DF2's. So no energy against it is given in that method where the surface takes rev-vdW-DF2's."], "doubts": ["Some of these results are doubtful; see the notes after them."], "notes_on_the_results": {"doubts": ["In rev-vdW-DF2 1 of 5 starts of Co(CO)2* didn't stay as they were. The lowest of those bonded to a spectator, or changed or pushed off one, 1.15 eV above the given state.", "Co(CO)2* on the clean face has a ligand that touches its Co only by another atom than the usual C, which is 2.47 Å away.", "Co(CO)2* on the clean face has a moment, but r²SCAN+rVV10 would make the whole slab a magnet. So that method ran without spin, and its energy includes rev-vdW-DF2's change with spin, of -0.15 eV."]}, "run_times": ["a search for a fragment's layers with the learned potential PET-MAD (119 atoms): 3,109 s on 16 vCPUs (AMD EPYC).", "anneals by molecular dynamics, and relaxations with a learned potential, and not DFT (94 atoms): 116 s on one shared H100.", "relaxations with a learned potential, and not DFT, 2 runs (94 to 99 atoms): 1 s each on one shared H100.", "rev-vdW-DF2 relaxation of a slab in our DFT code, 10 runs (94 to 99 atoms): 56 to 1,626 s each on 16 vCPUs (AMD EPYC, Intel Xeon).", "rev-vdW-DF2 single point on a slab in our DFT code, with a search for lower electronic states, 3 runs (94 to 99 atoms): 27 to 2,437 s each on 16 vCPUs (AMD EPYC, Intel Xeon).", "a search for a fragment's poses with the learned potential PET-MAD (69 atoms): 762 s on 16 vCPUs (AMD EPYC).", "a search for a fragment's poses among spectators with the learned potential PET-MAD (99 atoms): 1,025 s on 16 vCPUs (Intel Xeon).", "a search for spectators' places around a held fragment with the learned potential PET-MAD (99 atoms): 374 s on 16 vCPUs (Intel Xeon).", "r²SCAN+rVV10 single point on a slab in our DFT code, with a search for lower electronic states, 2 runs (94 to 99 atoms): 108 to 140 s each on 16 vCPUs (AMD EPYC, Intel Xeon).", "optB88-vdW single point on a slab in our DFT code, with a search for lower electronic states, 2 runs (94 to 99 atoms): 39 to 48 s each on 16 vCPUs (AMD EPYC, Intel Xeon).", "RPBE single point on a slab in our DFT code, with a search for lower electronic states, 2 runs (94 to 99 atoms): 34 to 40 s each on 16 vCPUs (AMD EPYC).", "rev-vdW-DF2 force constants of an adsorbate by finite differences in our DFT code (99 atoms): 562 s on 16 vCPUs (Intel Xeon)."]}